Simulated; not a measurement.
{"formula": "Ag2CdCl4", "space_group": "I-42m", "property": "refractive index and optical absorption", "method": {"name": "r²SCAN+rVV10 by independent particles, moved to HSE06's gap, without excitons, local fields, phonons or spin–orbit coupling", "program": "dft", "known_error": "In our tests on 54 crystals with direct gaps over 1.2 eV, it missed the refractive index measured below the gap by 3% on average, while Abbe numbers were about a quarter too high, and absorption near the edge was often only half the measured."}, "notes": ["The onsets share the error of HSE06's gap. In our tests on 80 compounds of Cu or Ag, HSE06 missed the measured gap by 0.35 eV on average, and was usually too narrow.", "The remaining notes are on the crystal's structure and ground state.", "r²SCAN+rVV10 puts Cu's and Ag's filled d levels too high, so such a compound's gap is typically 1 to 2 eV too narrow, and can close."], "structure": {"cell": {"a": 5.414, "c": 12.485}, "sites": [["Ag", "4d", 0, 0.5, 0.25], ["Cd", "2a", 0, 0, 0], ["Cl", "8i", 0.2675, 0.2675, 0.1124]], "relaxed_in": "r²SCAN+rVV10", "starting_structure": "a calculated one, made by putting other elements into a structure from the Materials Project or the Crystallography Open Database and relaxing it with the learned potential PET-OMat"}, "values": {"refractive_index_at_long_wavelengths": 1.84, "electronic_permittivity": 3.37, "refractive_index_at_589_nm": 1.88, "refractive_index_at_589_nm_by_polarisation": {"across c": 1.86, "along c": 1.91}, "birefringence_at_long_wavelengths": 0.042, "birefringence_at_589_nm": 0.045, "abbe_number": 25, "onset_of_direct_absorption_at_1_per_μm_eV": 3.27, "onset_above_band_gap_eV": 0.03, "onset_of_direct_absorption_at_10_per_μm_eV": 5.25, "direct_absorption_at_589_nm_per_μm": 0, "efficiency_of_an_ideal_solar_cell_0.5_μm_thick_by_direct_absorption_percent": 2.3}, "ground_state": {"method": "r²SCAN+rVV10", "program": "dft", "energy_above_hull_meV_per_atom": 101, "magnetic_order": "none"}, "notes_on_the_results": {"notes": ["Every transition is moved up by 1.08 eV, which makes the least direct gap 3.23 eV, as in HSE06. That is also its band gap.", "The transition across r²SCAN+rVV10's least direct gap, at Γ, is allowed: its Kane energy 2|p|²/m is 1.51 eV, as a mean over polarisations (2.3 across c and 0.00 along c). That is summed over the 2 transitions within about 0.03 eV of the lowest.", "Some polarisation reaches 1 per μm at 3.25 eV, and at 3.63 eV all of them do, a spread of 0.38 eV. By axis, it is first reached at 3.25 eV across c and 3.63 eV along c.", "Up to 10 eV, the mean ε₂, smoothed by 0.1 eV, has peaks of 1.1 at 5.6 eV, 4.9 at 9.2 eV and 4.8 at 9.7 eV."]}, "run_times": {"this_property": ["HSE06 single point with band energies (7 atoms, 75 k-points, bands at 4 k-points): 23 s on 16 vCPUs (Intel Xeon).", "r²SCAN+rVV10 single point with independent-particle optics (7 atoms, 5×5×5 k-mesh, 77 bands, k·p interpolation between the k-points): 47 s on 4 vCPUs (Intel Xeon).", "r²SCAN+rVV10 single point with independent-particle optics (7 atoms, 5×5×5 k-mesh, 1 k-point for the optics, 14 empty bands): 28 s on 4 vCPUs (Intel Xeon).", "Together these used 11 vCPU-minutes."]}}